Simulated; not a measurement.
{"what": "The least recoil energy that knocks OH off a surface, as in sputtering and in the ion step of plasma atomic layer etching", "surface": "hydroxylated α-Al₂O₃(1-102), with 4.1 terminal OH and 4.1 bridging OH per nm²", "kick": "It's given to the group OH, led by its O, along the outward normal. All its atoms get the same velocity, whereas a real collision usually hits one. Of a recoil of the O alone, only 94% would be the motion of the group as a whole, so its threshold could be quite different.", "series": "Other records change the material, its ending, the modifier, its coverage, the kicked atoms or the angle.", "method": "Born–Oppenheimer molecular dynamics in plane-wave PAW DFT, with r²SCAN in VASP, a cutoff of 400 eV and no dipole correction. It has Γ alone, Gaussian smearing of 0.08 eV, whose free energy it follows, and the PAW files Al, H and O.", "search": "The kicked atoms are given one common velocity, and the rest start still, at 0 K. Velocity Verlet moves them on VASP's forces, with no thermostat and a time step that keeps each move under about 0.1 Å. As bonds stretch, the electrons are solved again from spin-polarised starts, and a lower state is taken. A trial near the threshold then goes back to about where that state became the lower. The energy that it still gains is added to the outward motion of the kicked atoms and their ligands. A trial ends once the leading atom has turned back, or has come clear, with whatever it carries, by 2.5 Å more than the covalent radii's sum and at least 4 Å, or by 0.8 Å less once it's over the whole slab and pulled by under 0.2 eV/Å. One that does neither in 1.6 ps or 700 steps, or that nears the slab's next image, counts as not leaving. One that is clear counts as leaving if it has energy to spare. That is its kinetic energy along the normal, less the binding that remains and the numerical drift of the total energy, of which a hot molecule, or one with atoms that weren't kicked, is charged only its rise's share. The binding comes from the slab and the fragment calculated apart, each neutral and as it stands. Kicks are tried until one that takes it off and one that doesn't lie within 6%. That assumes that a stronger kick never does less, which can fail where the atom runs into others or can take them with it. Where that seemed likely, a weaker kick was tried too.", "limits": "This is one site and one direction, and counts only the first flight. What leaves is taken to be neutral, and the electrons stay in their lowest state that was found. Their total spin is free to change, which a real flight may be too quick for, and would then cost more. There are no vibrations, which would spread the threshold, and no spin–orbit coupling, which would lower it for a heavy open-shell atom. It isn't the ion energy at which sputtering begins, since an ion passes on only part of its energy, and that has to be turned outwards.", "check_against_measurements": "Three thresholds in r²SCAN were checked against electron-beam damage. A threshold's largest part is the energy to free an atom, which was checked by 24 elements' cohesive energies, without zero-point or spin–orbit terms. In r²SCAN those are a mean of 0.36 eV (6%) off, and the differences between elements 0.51 eV (25%), of which 94% have the right sign. The three thresholds meet the marks that were set beforehand, and those differences miss theirs, of 20%. Neither check has a surface of this sort, so it's unchecked.", "slab": "Al₆₀H₂₀O₁₀₀, over 122 Å². The slab was cut from the bulk crystal, with 3 layers of five planes, of which the lowest is held. Water was split on it, at places that were sought with the learned potential PET-MAD and ranked in r²SCAN+rVV10. Its back has the same ending, which is held too. Its lattice is r²SCAN+rVV10's, from our DFT code. Its free atoms were relaxed in r²SCAN in VASP, to a largest force of 0.03 eV/Å.", "threshold_in_r²SCAN": {"eV": 6.94, "between_eV": [6.584, 6.946], "found": "where the spare energy vanishes, by interpolation", "the_O_leaves_just_above_it_as": "OH", "ratio_to_the_frozen_removal_energy": 1.12}, "doubts": ["Some of these results are doubtful; see the notes after them."], "the_kicked_atoms": {"about": "In r²SCAN, before the kick. Bonds are judged by distance, up to 1.25 times the covalent radii's sum, but none is counted between a compound's cations, and only one for an H on a non-metal. Bader's charges scatter by about 0.1 e between like atoms.", "kicked_mass_Da": 17.0, "depth_of_the_O_under_the_highest_atom_Å": 0.75, "bonds_to_the_rest_Å": {"O–Al": [1.79]}, "bonds_within_the_group_Å": {"O–H": [0.96]}, "Bader_charges_e": {"the_kicked_O": -1.43, "the_whole_group": -0.81, "mean_of_the_atoms_that_hold_it": {"Al": 2.52}}, "the_slab's_gap_on_these_k_points_eV": 5.27}, "frozen_removal_energy": {"about": "The energy to take the kicked atoms far away with every atom frozen, theirs and the slab's, as single points on the r²SCAN structure. The slab and the free atoms are each neutral, and each the lowest that a few starting spins led to. The other methods start from r²SCAN's electronic states, and only rVV10 has long-range dispersion. Nothing relaxes, so it's more than a desorption energy.", "eV": {"r²SCAN": 6.19, "r²SCAN+rVV10": 6.26, "PBEsol": 6.4, "RPBE": 5.74, "HSE06": 6.08}, "the_methods": "agree that it costs energy", "spread_eV": 0.67, "spread_%_of_r²SCAN's": 10.7, "moments_in_r²SCAN_μB": {"free OH": 1, "the slab that is left": 1.0}}, "trials_in_r²SCAN": [{"kick_eV": 6.584, "outcome": "OH comes clear, but would fall back", "after_fs": 63, "steps_calculated": 45, "highest_rise_of_the_group's_centre_Å": 3.07, "kinetic_energy_along_the_normal_eV": 0.74, "binding_that_remains_eV": 1.08, "spare_eV": -0.46, "gained_by_changes_of_spin_state_eV": 0.04, "drift_of_the_total_energy_%_of_the_kick": 1.8}, {"kick_eV": 6.946, "outcome": "OH leaves", "after_fs": 55, "steps_calculated": 40, "highest_rise_of_the_group's_centre_Å": 2.99, "kinetic_energy_along_the_normal_eV": 1.14, "binding_that_remains_eV": 1.02, "spare_eV": 0.01, "gained_by_changes_of_spin_state_eV": 0.04, "drift_of_the_total_energy_%_of_the_kick": 1.5}, {"kick_eV": 7.328, "outcome": "OH leaves", "after_fs": 54, "steps_calculated": 40, "highest_rise_of_the_group's_centre_Å": 3.13, "kinetic_energy_along_the_normal_eV": 1.46, "binding_that_remains_eV": 0.95, "spare_eV": 0.42, "gained_by_changes_of_spin_state_eV": 0.04, "drift_of_the_total_energy_%_of_the_kick": 1.3}, {"kick_eV": 8.966, "outcome": "OH leaves", "after_fs": 47, "steps_calculated": 39, "highest_rise_of_the_group's_centre_Å": 3.4, "kinetic_energy_along_the_normal_eV": 2.98, "binding_that_remains_eV": 0.77, "spare_eV": 2.13, "gained_by_changes_of_spin_state_eV": 0.03, "drift_of_the_total_energy_%_of_the_kick": 0.9}], "the_slowest_flight_that_left": {"about": "In r²SCAN, after the kick of 6.946 eV. The rise, the kinetic energy and the pull are along the normal, for the centre of mass of the kicked atoms with any ligands that hung on them, less any that have broken away. Their moment is that within the PAW spheres, which hold only part of it.", "columns": ["fs", "rise_Å", "kinetic_energy_eV", "the_cell's_potential_energy_eV", "pull_back_eV_per_Å", "moment_μB"], "rows": [[6.26, 0.54, 5.67, 1.26, 3.45, 0.0], [13.44, 1.06, 3.94, 2.83, 2.89, 0.0], [21.89, 1.57, 2.68, 4.02, 2.06, 0.0], [30.89, 2.03, 1.89, 4.83, 1.46, 0.0], [42.89, 2.54, 1.4, 5.4, 0.69, 0.38]], "hardest_pull_eV_per_Å": 3.45, "at_a_rise_of_Å": 0.54, "as_OH_comes_clear": {"angle_from_the_normal_deg": 3, "kinetic_energy_of_its_sideways_motion_eV": 0.0, "kinetic_energy_of_its_rotation_and_vibration_eV": 0.02, "kinetic_energy_of_the_slab_eV": 0.25, "largest_move_of_an_atom_of_the_slab_Å": 0.37}}, "tests_of_the_method": {"The frozen removal energy in r²SCAN on a shifted 2×2 mesh": {"eV": 6.21, "difference_eV": 0.02, "difference_%": 0.3}}, "structure": {"about": "In Å, with atoms counted from 0.", "cell": [[10.798, 0.0, 0.0], [0.674, 11.272, 0.0], [0.0, 0.0, 27.2]], "symbols": ["H", "H", "H", "H", "H", "O", "O", "O", "O", "O", "H", "H", "H", "H", "H", "O", "O", "O", "O", "O", "O", "O", "O", "O", "O", "Al", "Al", "Al", "Al", "Al", "Al", "Al", "Al", "Al", "Al", "O", "O", "O", "O", "O", "O", "O", "O", "O", "O", "Al", "Al", "Al", "Al", "Al", "Al", "Al", "Al", "Al", "Al", "O", "O", "O", "O", "O", "O", "O", "O", "O", "O", "O", "O", "O", "O", "O", "O", "O", "O", "O", "O", "Al", "Al", "Al", "Al", "Al", "Al", "Al", "Al", "Al", "Al", "O", "O", "O", "O", "O", "O", "O", "O", "O", "O", "Al", "Al", "Al", "Al", "Al", "Al", "Al", "Al", "Al", "Al", "O", "O", "O", "O", "O", "O", "O", "O", "O", "O", "O", "O", "O", "O", "O", "O", "O", "O", "O", "O", "Al", "Al", "Al", "Al", "Al", "Al", "Al", "Al", "Al", "Al", "O", "O", "O", "O", "O", "O", "O", "O", "O", "O", "Al", "Al", "Al", "Al", "Al", "Al", "Al", "Al", "Al", "Al", "O", "O", "O", "O", "O", "O", "O", "O", "O", "O", "H", "H", "H", "H", "H", "O", "O", "O", "O", "O", "H", "H", "H", "H", "H"], "positions": [[9.309, 0.597, 2.0], [0.938, 5.106, 2.0], [7.551, 7.364, 2.001], [3.372, 9.616, 2.002], [5.128, 2.852, 2.002], [9.184, 0.006, 2.743], [0.815, 4.515, 2.743], [7.428, 6.771, 2.744], [3.245, 9.024, 2.744], [5.0, 2.26, 2.744], [4.444, 8.073, 3.362], [2.016, 3.564, 3.362], [11.059, 10.328, 3.363], [8.631, 5.818, 3.363], [6.199, 1.309, 3.363], [0.65, 9.673, 4.026], [2.406, 2.909, 4.026], [9.019, 5.164, 4.027], [4.834, 7.418, 4.027], [6.59, 0.655, 4.027], [1.938, 0.255, 4.116], [4.368, 4.764, 4.116], [8.552, 2.51, 4.116], [10.981, 7.018, 4.116], [6.796, 9.273, 4.116], [8.48, 0.653, 4.254], [2.541, 9.671, 4.254], [10.91, 5.162, 4.255], [4.296, 2.907, 4.255], [6.725, 7.416, 4.255], [10.056, 8.452, 4.575], [7.627, 3.944, 4.575], [1.013, 1.689, 4.575], [3.443, 6.198, 4.575], [5.872, 10.707, 4.576], [9.245, 10.141, 5.067], [6.816, 5.632, 5.067], [4.387, 1.123, 5.067], [2.631, 7.887, 5.067], [0.202, 3.378, 5.067], [10.252, 0.896, 5.113], [1.883, 5.405, 5.114], [4.312, 9.914, 5.114], [6.068, 3.15, 5.114], [8.497, 7.659, 5.114], [7.726, 9.306, 5.807], [9.481, 2.543, 5.807], [2.867, 0.288, 5.807], [5.297, 4.797, 5.807], [1.112, 7.052, 5.807], [4.439, 8.23, 5.877], [6.195, 1.466, 5.877], [11.053, 10.484, 5.877], [2.01, 3.721, 5.877], [8.624, 5.976, 5.878], [6.236, 8.085, 6.22], [3.807, 3.576, 6.22], [2.051, 10.34, 6.22], [7.992, 1.322, 6.22], [10.421, 5.831, 6.22], [10.862, 8.556, 6.235], [8.433, 4.047, 6.235], [1.82, 1.793, 6.235], [4.249, 6.301, 6.235], [6.678, 10.811, 6.236], [5.912, 4.408, 7.537], [1.727, 6.663, 7.537], [4.156, 11.172, 7.538], [10.096, 2.154, 7.538], [8.341, 8.918, 7.537], [1.307, 3.975, 7.558], [10.35, 10.74, 7.558], [7.921, 6.231, 7.558], [5.492, 1.722, 7.558], [3.737, 8.485, 7.558], [4.404, 3.18, 7.902], [8.588, 0.926, 7.902], [11.018, 5.434, 7.902], [2.648, 9.943, 7.902], [6.833, 7.69, 7.902], [10.15, 8.825, 7.931], [7.721, 4.315, 7.93], [3.536, 6.57, 7.93], [1.107, 2.061, 7.931], [5.965, 11.079, 7.931], [6.09, 9.366, 8.611], [3.661, 4.857, 8.611], [1.231, 0.348, 8.611], [10.275, 7.112, 8.611], [7.845, 2.602, 8.611], [7.098, 0.094, 8.631], [2.913, 2.348, 8.631], [9.527, 4.603, 8.631], [1.157, 9.112, 8.631], [5.342, 6.857, 8.63], [5.467, 5.144, 9.31], [7.897, 9.653, 9.31], [1.283, 7.399, 9.31], [3.038, 0.635, 9.31], [9.652, 2.889, 9.31], [4.599, 8.534, 9.341], [2.17, 4.025, 9.34], [11.213, 10.789, 9.341], [8.784, 6.279, 9.34], [6.354, 1.771, 9.341], [5.266, 3.229, 9.685], [7.695, 7.738, 9.685], [3.51, 9.992, 9.685], [1.082, 5.484, 9.684], [9.45, 0.975, 9.685], [9.706, 9.56, 9.706], [7.276, 5.051, 9.706], [0.663, 2.797, 9.706], [4.847, 0.542, 9.705], [3.092, 7.306, 9.705], [7.183, 9.923, 11.004], [8.939, 3.158, 11.004], [0.569, 7.668, 11.004], [4.754, 5.413, 11.004], [2.325, 0.905, 11.004], [2.766, 3.631, 11.023], [1.011, 10.395, 11.024], [9.381, 5.885, 11.024], [5.196, 8.14, 11.024], [6.951, 1.377, 11.024], [4.563, 3.486, 11.366], [6.992, 7.995, 11.367], [2.808, 10.249, 11.367], [0.38, 5.741, 11.366], [8.748, 1.231, 11.366], [7.892, 4.663, 11.437], [1.278, 2.408, 11.438], [10.32, 9.172, 11.438], [3.707, 6.917, 11.437], [5.462, 0.154, 11.437], [4.691, 1.801, 12.131], [7.12, 6.31, 12.131], [9.549, 10.819, 12.131], [0.506, 4.055, 12.131], [2.935, 8.564, 12.131], [2.187, 6.083, 12.177], [10.556, 1.574, 12.178], [8.801, 8.337, 12.178], [6.371, 3.828, 12.177], [4.616, 10.592, 12.177], [7.988, 10.024, 12.665], [5.559, 5.516, 12.664], [9.744, 3.261, 12.665], [1.375, 7.77, 12.665], [3.13, 1.007, 12.665], [6.462, 2.044, 12.985], [8.892, 6.553, 12.986], [2.278, 4.3, 12.986], [11.321, 11.062, 12.986], [4.707, 8.809, 12.986], [6.393, 0.188, 13.126], [4.637, 6.952, 13.126], [2.209, 2.443, 13.127], [8.822, 4.697, 13.127], [11.251, 9.205, 13.126], [6.598, 8.804, 13.213], [8.352, 2.041, 13.214], [4.168, 4.296, 13.213], [10.782, 6.549, 13.213], [2.413, 11.06, 13.213], [6.99, 8.149, 13.881], [4.559, 3.641, 13.881], [2.804, 10.405, 13.881], [0.376, 5.895, 13.881], [8.742, 1.387, 13.881], [8.19, 7.199, 14.499], [9.947, 0.432, 14.5], [5.758, 2.688, 14.498], [1.573, 4.946, 14.499], [4.001, 9.454, 14.499], [8.061, 6.603, 15.242], [10.498, 11.11, 15.245], [5.634, 2.096, 15.245], [1.448, 4.353, 15.245], [3.878, 8.862, 15.246]], "held_atoms": [0, 1, 2, 3, 4, 5, 6, 7, 8, 9, 10, 11, 12, 13, 14, 15, 16, 17, 18, 19, 20, 21, 22, 23, 24, 25, 26, 27, 28, 29, 30, 31, 32, 33, 34, 35, 36, 37, 38, 39, 40, 41, 42, 43, 44, 45, 46, 47, 48, 49, 50, 51, 52, 53, 54, 55, 56, 57, 58, 59, 60, 61, 62, 63, 64], "kicked_atoms": [170, 175], "direction_of_the_kick": [0, 0, 1], "moves_of_over_0.2_Å_by_the_end_of_the_trial_at_6.946_eV": {"O 136": [0.02, 0.04, 0.25], "O 142": [0.0, -0.01, 0.22], "H 165": [-0.31, 0.12, 0.17], "O 170": [0.12, 0.02, 3.05], "H 175": [-0.02, -0.28, 2.04], "H 177": [0.16, 0.21, 0.12], "H 178": [0.1, 0.25, 0.12], "H 179": [0.18, 0.23, 0.12]}}, "notes_on_the_results": {"doubts": ["At 6.584 eV much binding remained where the trajectory stopped, 1.08 eV (16% of the kick). That usually means that the fragment still shares charge with the slab, which r²SCAN exaggerates. Any further loss to the slab is neglected."]}, "run_times": ["r²SCAN relaxation in VASP (180 atoms): 455 s on 32 vCPUs (Intel Xeon).", "single point in VASP (r²SCAN), 8 runs (178 to 180 atoms): 217 to 430 s each on 32 vCPUs (AMD EPYC, Intel Xeon).", "single points of a free atom or molecule in VASP, in several spin states (r²SCAN), 5 runs (2 atoms): 36 to 58 s each on 16 vCPUs (AMD EPYC, Intel Xeon).", "a leg of a r²SCAN trajectory in VASP, 4 runs (180 atoms): 2,424 to 4,220 s each on 32 vCPUs (AMD EPYC, Intel Xeon).", "single points in VASP (r²SCAN, r²SCAN+rVV10, PBEsol, RPBE), 2 runs (178 to 180 atoms): 234 to 344 s each on 32 vCPUs (AMD EPYC).", "single points of a free atom or molecule in VASP, in several spin states (r²SCAN, r²SCAN+rVV10, PBEsol, RPBE) (2 atoms): 81 s on 16 vCPUs (AMD EPYC).", "r²SCAN single point in VASP, with Bader's charges by critic2 (180 atoms): 305 s on 32 vCPUs (Intel Xeon).", "single points in VASP (r²SCAN, HSE06), 2 runs (178 to 180 atoms): 1,006 to 2,147 s each on 32 vCPUs (Intel Xeon).", "single points of a free atom or molecule in VASP, in several spin states (r²SCAN, HSE06) (2 atoms): 57 s on 16 vCPUs (AMD EPYC)."]}